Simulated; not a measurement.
{"formula": "MgMn3Ru3As4", "space_group": "P-6m2", "property": "orbital make-up of the electronic states", "method": {"name": "r²SCAN, with Löwdin's projections of the states", "program": "our DFT code", "known_error": "In our tests on 61 crystals, our DFT code and VASP agreed within 0.05 eV on a centre and 1 point on a share nine times in ten, but another choice of orbitals often changes a share by 10 to 60% of itself, and typically moves a centre by 0.1 eV, or by 0.3 for an early metal's d and 0.7 for a metal's p."}, "notes": ["Our DFT code projects the states on free atoms' orbitals, made orthogonal by Löwdin's method, and our own script averages over energy, so counts and shares are approximate.", "A shell's centre is the mean energy of the middle 80% of its filled states, over all its element's atoms, and its marks are the means around their 10% and 90% points. Its count includes its share of the bonds, so a formally empty shell has one too.", "Energies are from the Fermi level, and states are counted down to −12 eV, or −17 for As 4s and As 4p. A shell may have gaps between its marks, so its centre is a mean and needn't be a level. Weight in a distant band can pull a mark far out, and the centre too.", "Densities of states are of both spins, and are converged to about 5%, except beside narrow peaks and in dips. Those at the Fermi level are averaged over about 0.1 eV, so beside a steep edge they take in its tail.", "The rest of the states lies in shells that aren't named, such as most elements' outer s, or in no orbital, as between the atoms. Most metals' empty p shells aren't projected on, so their neighbours' counts and shares take in part of that weight.", "The remaining notes are on the crystal's structure and ground state.", "r²SCAN can give a metal moments that are too large, or that the real one lacks, and can choose the wrong order."], "structure": {"cell": {"a": 7.388, "c": 3.571}, "sites": [["Mg", "1a", 0, 0, 0], ["Mn", "3j", 0.5408, 0.4592, 0], ["Ru", "3k", 0.2012, 0.7988, 0.5], ["As", "1c", "1/3", "2/3", 0], ["As", "3k", 0.8245, 0.1755, 0.5]], "relaxed_in": "r²SCAN", "starting_structure": "a calculated one from the Open Quantum Materials Database"}, "values": {"filled_shells": {"Mn 3d": {"electrons_per_atom": 5.6, "centre_eV": -3.01, "lower_mark_eV": -4.9, "upper_mark_eV": -1.1}, "Ru 4d": {"electrons_per_atom": 7.5, "centre_eV": -2.71, "lower_mark_eV": -5.7, "upper_mark_eV": -0.8}, "As 4s": {"electrons_per_atom": 1.6, "centre_eV": -12.41, "lower_mark_eV": -13.4, "upper_mark_eV": -7.9}, "As 4p": {"electrons_per_atom": 3.8, "centre_eV": -4.74, "lower_mark_eV": -6.8, "upper_mark_eV": -1.7}}, "states_at_the_fermi_level_per_eV_per_atom": 0.32, "mean_states_per_eV_per_atom_in_ranges_from_the_fermi_level": {"−1.5 to 0 eV": 0.61, "−0.3 to 0 eV": 0.3, "0 to 0.3 eV": 0.38, "0 to 1.5 eV": 0.55}, "shares_at_the_fermi_level_percent": {"Ru 4d": 57, "As 4p": 18, "Mn 3d": 16, "As 4s": 4, "the rest": 6}, "states_at_the_fermi_level_per_eV_per_atom_of_its_element": {"Mn 3d": 0.18, "Ru 4d": 0.67, "As 4s": 0.032, "As 4p": 0.16}}, "ground_state": {"method": "r²SCAN", "program": "our DFT code", "energy_above_hull_meV_per_atom": 59, "magnetic_order": "ferromagnetic"}, "notes_on_the_results": {"notes": ["Within 1.5 eV of the Fermi level the density of states, per eV and atom and averaged over about 0.1 eV, is highest (1.04) at −1.40 eV. Within 1.5 eV of the Fermi level it is lowest (0.30) at −0.15 eV."]}, "run_times": {"this_property": ["Our DFT code, r²SCAN single point with density of states, 2 runs (11 atoms, 2,178-point k-mesh for the density of states, spin-polarised): 68 s (360 k-points) and 2.8 min (1,215 k-points) on 16 vCPUs."]}}